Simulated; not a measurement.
{"material": "amorphous Hf₂Sc₂O₇ on monolayer WSe₂", "family": "amorphous insulators on monolayer channels", "design": {"channel": "WSe2", "host": "Hf", "guest": "Sc", "share": 0.5, "nitrogen": 0}, "what": "one cell of amorphous Hf₂Sc₂O₇", "formula": "Hf18Sc18O63", "method": "Quenched from the melt with the learned potential PET-MAD, which also gave the vibrations, and relaxed with its cell in r²SCAN (our DFT code). The gap with vibrations is from one snapshot, so its difference from the gap at rest is noisy. A gap is at Γ. It passes over one filled level for every 20 anions, and up to as many empty ones that are spread over fewer than ten atoms. The optical permittivity is from r²SCAN in VASP.", "check_against_measurements": {"summary": "This method failed its check, against 20 barriers for holes by photoemission on MoS₂ and WS₂ of one or more layers. A change of insulator was 1.31 eV off (root mean square), where 0.5 was allowed and predicting no change gives 1.28. The values were 1.0 eV off, and the worst, one each of TiO₂ and ZnO, 2.5 eV. Three changes of channel on silica were 0.95 eV off, against 0.57. Six conduction edges by internal photoemission were from 0.4 eV too low to 1.4 eV too high. These figures are from before hydrogen was tethered to the anions in the melt. The channel's gap, which the barrier for electrons subtracts, is unchecked, as are the density, the permittivity and the bonds.", "properties": {}}, "caveats": ["By our own rule, a cell is partly crystallised if its cations' strongest Bragg peak is over half a perfect crystal's. Glassy ones have 0.15 to 0.4 of it, and some lie between.", "The hybrid's gaps of these glasses can miss those of real films by about 2 eV either way. Silica's is 9.9 eV against a measured 8.9 (Afanas'ev and Stesmans, 2000)."], "quench_ps": 13.8, "partly_crystallised": false, "density_g_cm3": 6.591, "optical_permittivity_zz": 4.116, "gap_ev": {"r2scan": 4.543, "hse06": 5.732, "dielectric_dependent_pbe0": 6.428, "dielectric_dependent_pbe0_with_vibrations": 6.025}, "cations": {"Hf": {"anions_around": 6.389, "median_bond_angstrom": 2.104}, "Sc": {"anions_around": 5.667, "median_bond_angstrom": 2.084}}, "largest_force_left_ev_angstrom": 0.047, "structure_from_learned_potential": {"lattice_angstrom": [[10.849, 0.0, 0.0], [0.0, 10.849, 0.0], [0.0, 0.0, 10.849]], "sites_fractional": [["O", 0.8579, 0.7753, 0.0195], ["Hf", 0.1279, 0.039, 0.8901], ["Hf", 0.3501, 0.8573, 0.9855], ["O", 0.0599, 0.975, 0.352], ["O", 0.9484, 0.7567, 0.2456], ["O", 0.061, 0.2578, 0.4346], ["O", 0.8593, 0.8024, 0.5022], ["Hf", 0.8651, 0.9603, 0.959], ["O", 0.1716, 0.6989, 0.3996], ["O", 0.6212, 0.0527, 0.6433], ["Sc", 0.4148, 0.1691, 0.8546], ["O", 0.2512, 0.4336, 0.8094], ["O", 0.7288, 0.2678, 0.481], ["O", 0.2808, 0.3701, 0.5677], ["O", 0.8421, 0.5113, 0.2648], ["Hf", 0.2519, 0.6238, 0.2448], ["O", 0.8202, 0.0731, 0.3475], ["O", 0.9838, 0.9081, 0.8245], ["Sc", 0.2191, 0.9758, 0.2404], ["O", 0.1923, 0.4572, 0.333], ["O", 0.6881, 0.99, 0.9074], ["Hf", 0.7968, 0.6764, 0.1832], ["O", 0.5392, 0.4608, 0.9892], ["O", 0.2446, 0.3949, 0.0734], ["Sc", 0.0539, 0.7693, 0.0853], ["O", 0.5889, 0.2217, 0.841], ["O", 0.1277, 0.8599, 0.5754], ["O", 0.272, 0.0209, 0.0565], ["Sc", 0.888, 0.608, 0.8985], ["Sc", 0.9087, 0.2726, 0.5635], ["Hf", 0.9578, 0.101, 0.2242], ["Sc", 0.4952, 0.3848, 0.1742], ["O", 0.4121, 0.1733, 0.6726], ["O", 0.2104, 0.8697, 0.8624], ["O", 0.9469, 0.6638, 0.7132], ["O", 0.4599, 0.2193, 0.0407], ["O", 0.0276, 0.3061, 0.7014], ["Hf", 0.6505, 0.1447, 0.3297], ["O", 0.4395, 0.9942, 0.8826], ["O", 0.4237, 0.5615, 0.1971], ["O", 0.5159, 0.2015, 0.4578], ["Sc", 0.9165, 0.2917, 0.8451], ["Hf", 0.1719, 0.5147, 0.9591], ["O", 0.2245, 0.8053, 0.1575], ["Sc", 0.0905, 0.0462, 0.5454], ["Sc", 0.4854, 0.6349, 0.0211], ["Hf", 0.5596, 0.9032, 0.7701], ["O", 0.1517, 0.1551, 0.2188], ["Sc", 0.7682, 0.9676, 0.5357], ["Sc", 0.2033, 0.2724, 0.713], ["O", 0.6047, 0.9772, 0.4184], ["Hf", 0.3088, 0.7532, 0.5258], ["O", 0.9819, 0.4452, 0.9363], ["O", 0.5291, 0.4109, 0.7019], ["Sc", 0.011, 0.4203, 0.3326], ["Sc", 0.5209, 0.8836, 0.2668], ["O", 0.8156, 0.0833, 0.0961], ["O", 0.4947, 0.7611, 0.867], ["O", 0.3086, 0.6502, 0.9849], ["O", 0.104, 0.591, 0.1378], ["Sc", 0.0178, 0.8033, 0.4105], ["Hf", 0.6436, 0.1459, 0.0263], ["O", 0.7056, 0.8289, 0.6815], ["Sc", 0.3585, 0.5021, 0.6697], ["O", 0.91, 0.0785, 0.58], ["Hf", 0.2788, 0.2203, 0.0983], ["O", 0.4823, 0.808, 0.1026], ["Sc", 0.8137, 0.3851, 0.1185], ["Hf", 0.6015, 0.2392, 0.6354], ["O", 0.7678, 0.5552, 0.042], ["Hf", 0.7839, 0.6765, 0.6269], ["Hf", 0.4303, 0.0466, 0.5137], ["Hf", 0.0965, 0.7703, 0.7461], ["O", 0.6809, 0.5936, 0.5012], ["O", 0.4209, 0.6061, 0.5321], ["O", 0.4224, 0.8843, 0.615], ["O", 0.3675, 0.2768, 0.2599], ["Hf", 0.2473, 0.2886, 0.406], ["O", 0.6658, 0.2759, 0.1818], ["O", 0.1551, 0.0849, 0.7157], ["Sc", 0.7414, 0.4454, 0.4171], ["O", 0.9642, 0.1278, 0.9077], ["O", 0.9135, 0.4459, 0.4858], ["O", 0.0243, 0.9652, 0.0837], ["O", 0.7613, 0.3025, 0.9627], ["Hf", 0.6473, 0.4146, 0.8475], ["O", 0.9408, 0.2886, 0.2099], ["O", 0.5846, 0.0472, 0.1811], ["O", 0.649, 0.73, 0.2706], ["O", 0.5811, 0.4455, 0.3266], ["O", 0.3716, 0.9807, 0.3414], ["O", 0.2317, 0.2021, 0.9049], ["O", 0.3992, 0.7468, 0.3511], ["Sc", 0.5291, 0.6143, 0.3759], ["O", 0.0669, 0.6757, 0.9159], ["O", 0.7387, 0.5674, 0.7856], ["O", 0.256, 0.1191, 0.4893], ["O", 0.2404, 0.6644, 0.6784], ["O", 0.7726, 0.3096, 0.7143]]}, "structure_after_r2scan": {"lattice_angstrom": [[10.983, -0.28, 0.198], [-0.28, 10.804, 0.047], [0.198, 0.047, 10.691]], "sites_fractional": [["O", 0.8544, 0.7751, 0.0193], ["Hf", 0.1129, 0.0407, 0.8773], ["Hf", 0.3434, 0.8672, 0.0043], ["O", 0.0559, 0.9725, 0.3515], ["O", 0.9424, 0.7596, 0.2461], ["O", 0.0737, 0.2393, 0.4539], ["O", 0.8638, 0.8111, 0.5053], ["Hf", 0.8565, 0.9601, 0.9554], ["O", 0.1739, 0.6982, 0.3971], ["O", 0.6211, 0.0547, 0.6405], ["Sc", 0.4147, 0.1671, 0.8513], ["O", 0.2475, 0.444, 0.8194], ["O", 0.7395, 0.2649, 0.4727], ["O", 0.2884, 0.3738, 0.5721], ["O", 0.8485, 0.5122, 0.2516], ["Hf", 0.2632, 0.6248, 0.2356], ["O", 0.8241, 0.0656, 0.3483], ["O", 0.9823, 0.9057, 0.82], ["Sc", 0.2301, 0.9872, 0.2714], ["O", 0.2037, 0.4601, 0.3314], ["O", 0.6866, 0.9883, 0.9049], ["Hf", 0.7925, 0.675, 0.182], ["O", 0.5312, 0.4647, 0.979], ["O", 0.2026, 0.38, 0.0788], ["Sc", 0.0542, 0.7769, 0.0898], ["O", 0.5884, 0.2194, 0.831], ["O", 0.1311, 0.8644, 0.5737], ["O", 0.3038, 0.0259, 0.0962], ["Sc", 0.883, 0.6123, 0.8986], ["Sc", 0.9174, 0.2782, 0.5558], ["Hf", 0.9609, 0.098, 0.2187], ["Sc", 0.5107, 0.3829, 0.1707], ["O", 0.4119, 0.1681, 0.6676], ["O", 0.2065, 0.879, 0.8767], ["O", 0.9474, 0.6695, 0.7112], ["O", 0.4642, 0.2267, 0.0372], ["O", 0.0266, 0.3238, 0.7027], ["Hf", 0.6603, 0.1393, 0.3253], ["O", 0.4481, 0.9971, 0.8954], ["O", 0.4289, 0.5465, 0.191], ["O", 0.526, 0.198, 0.4488], ["Sc", 0.9032, 0.2914, 0.8374], ["Hf", 0.1543, 0.5116, 0.9704], ["O", 0.2166, 0.8155, 0.1684], ["Sc", 0.0854, 0.0554, 0.5358], ["Sc", 0.4745, 0.6338, 0.0168], ["Hf", 0.5498, 0.8994, 0.7673], ["O", 0.1507, 0.156, 0.2247], ["Sc", 0.7699, 0.9711, 0.5338], ["Sc", 0.1956, 0.2871, 0.7204], ["O", 0.602, 0.9727, 0.418], ["Hf", 0.3124, 0.7591, 0.5137], ["O", 0.9643, 0.4419, 0.9479], ["O", 0.5286, 0.4099, 0.6981], ["Sc", 0.0244, 0.4435, 0.2951], ["Sc", 0.5213, 0.8721, 0.2718], ["O", 0.812, 0.0787, 0.0962], ["O", 0.4746, 0.7554, 0.8645], ["O", 0.2922, 0.6449, 0.0201], ["O", 0.0897, 0.5852, 0.1555], ["Sc", 0.0225, 0.7972, 0.4122], ["Hf", 0.6359, 0.1394, 0.0223], ["O", 0.6965, 0.8281, 0.6814], ["Sc", 0.3652, 0.513, 0.6751], ["O", 0.9077, 0.0832, 0.5855], ["Hf", 0.2805, 0.2218, 0.1017], ["O", 0.4762, 0.8037, 0.1042], ["Sc", 0.8255, 0.3835, 0.1058], ["Hf", 0.6065, 0.24, 0.6285], ["O", 0.7594, 0.5511, 0.0417], ["Hf", 0.784, 0.6835, 0.629], ["Hf", 0.4321, 0.0451, 0.5177], ["Hf", 0.1027, 0.7709, 0.7444], ["O", 0.6956, 0.589, 0.5006], ["O", 0.437, 0.6266, 0.5464], ["O", 0.4199, 0.8871, 0.628], ["O", 0.3682, 0.2844, 0.2571], ["Hf", 0.2478, 0.2945, 0.4088], ["O", 0.6712, 0.2702, 0.1787], ["O", 0.1501, 0.0997, 0.7047], ["Sc", 0.7568, 0.4447, 0.4108], ["O", 0.9544, 0.1289, 0.8958], ["O", 0.9328, 0.4432, 0.4604], ["O", 0.0239, 0.9731, 0.0716], ["O", 0.7506, 0.301, 0.9569], ["Hf", 0.6426, 0.4149, 0.8434], ["O", 0.945, 0.2872, 0.2075], ["O", 0.5759, 0.0417, 0.1826], ["O", 0.6479, 0.7309, 0.273], ["O", 0.5968, 0.4463, 0.3233], ["O", 0.3643, 0.9267, 0.3808], ["O", 0.2346, 0.191, 0.9089], ["O", 0.401, 0.7163, 0.3415], ["Sc", 0.5372, 0.6039, 0.3825], ["O", 0.063, 0.6742, 0.9209], ["O", 0.7362, 0.5734, 0.7877], ["O", 0.2664, 0.1104, 0.4587], ["O", 0.2388, 0.6681, 0.6749], ["O", 0.7736, 0.3193, 0.704]]}, "run_times": ["r²SCAN and HSE06 on the channel in our DFT code, 2 runs (3 to 12 atoms): 24 to 45 s each on 16 vCPUs (AMD EPYC, Intel Xeon).", "melt, quench and vibrations of the glass with PET-MAD, 6 runs (99 atoms): 1,914 to 2,050 s each on 4 vCPUs (AMD EPYC).", "r²SCAN relaxation of the glass in our DFT code, 6 runs (99 atoms): 105 to 473 s each on 16 vCPUs (AMD EPYC, Intel Xeon).", "levels of the glass in our DFT code, once with HSE06 and twice with dielectric-dependent PBE0, 6 runs (99 atoms): 345 to 867 s each on 16 vCPUs (AMD EPYC, Intel Xeon).", "melt and quench of the film with PET-MAD, 16 runs (133 atoms): 2,034 to 2,488 s each on 4 vCPUs (AMD EPYC).", "relaxation of the sheet on the film with PET-MAD and D3, 16 runs (169 atoms): 428 to 717 s each on 4 vCPUs (AMD EPYC).", "r²SCAN+rVV10 relaxation of the stack in our DFT code, 16 runs (169 atoms): 106 to 193 s each on 16 vCPUs (AMD EPYC)."]}